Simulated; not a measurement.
{"what": "the O 1s, Ga 2p and In 3d XPS lines at a defect", "defect": "a vacancy of O", "passivant": "2 H", "place": "1.1 Å into the amorphous InGa₃Zn₂O₈ from interface 1, amorphous InGa₃Zn₂O₈ under amorphous Al₂O₃", "stack": "amorphous Al₂O₃ on amorphous InGa₃Zn₂O₈", "series": ["XPS lines: 2 H at the O vacancy of amorphous InGa₃Zn₂O₈ in a stack of amorphous Al₂O₃ on amorphous InGa₃Zn₂O₈, by its depth at interface 1, amorphous InGa₃Zn₂O₈ under amorphous Al₂O₃"], "model": "The clean cell has 270 atoms and is 11.0 × 11.0 Å in the plane. It repeats 14 Å of amorphous InGa₃Zn₂O₈ and 11 Å of amorphous Al₂O₃, with no vacuum. The periodic stack has 14 Å of amorphous InGa₃Zn₂O₈ and 11 Å of amorphous Al₂O₃, with two abrupt interfaces and no hydrogen. Both glasses were melted and quenched together, with walls to keep their cations from mixing, on the learned potential NEP89, and then annealed on the learned potential PET-MAD, while a restraint kept the layers from polarising along the normal. This one was chosen from 8 that r²SCAN relaxed, by their energies, gaps, built-in fields and odd coordinations. It was quenched as InGaZnO₄, and Ga then replaced half of the In, evenly in depth and on the sites with fewer neighbours. r²SCAN aged it by keeping whichever of 1022 local disturbances lowered it, and relaxed its atoms and its period at a fixed area. The glass rearranged on that replacement, with atoms moving by up to 2.2 Å, so a site may have other neighbours than in the InGaZnO₄ stack. It is one model of many possible local structures.", "method": "XPS binding energies by ΔSCF in VASP 6.6.1, with plane waves to 420 eV and PAW potentials, in the screened hybrid HSE06, the meta-GGA r²SCAN and the GGA PBEsol, each self-consistent. A binding energy is the total energy with one core electron taken from one atom, less the ground state's, with the atoms held. The valence electrons relax about the hole. The hole is spherical and has no spin, and the other core electrons are frozen, so there are no multiplets, spin–orbit splittings, satellites or widths. The structures were relaxed beforehand in our DFT code's HSE06. The runs have the one k-point (¼, ¼, ¼). The electron leaves the cell, and the hole's periodic images are removed by this study's own solution of Komsa and Pasquarello's model, with the layers' calculated optical permittivities. That leaves a lone hole at its nearest interface, with the thick layer on each side going on for ever, and with any layer of under 8.5 Å between them as it is. No layer has free carriers. The defect has the lowest form that a search found near its site, from starts that were built by rule or proposed by learned potentials. It's named as it was built, and its bonds show what it became. Only a few of the added and near atoms have a hole. Most near ones were picked for a bond to an added atom or for the largest change of their potential in our DFT code, so they aren't typical. Each charge has the spin that a search for lower electronic states found in our DFT code, and keeps it with the hole. Of the charges that stayed at the defect, those given are up to three that HSE06 has lowest as the Fermi level crosses the upper half of the gap of amorphous InGa₃Zn₂O₈, with the one at its top, and the neutral one of a bare O vacancy. None under −4 was tried, and those over +4 only for some impurities and added protons. The defect's own images are removed by that model too, with static permittivities, and its cell is lined up with the clean stack at the far atoms. The PAW files are Al_GW, Ga_d, H, In_d, O and Zn. VASP's warning from BRMIX comes once, as a charged cell's run starts from neutral atoms' densities, and is harmless there. Where mixing didn't settle, a run went on by direct minimisation, and any error from FEXCP is that first try's.", "known_errors": "Against measurements, this study's HSE06 values (r²SCAN's at metals) were off on average by 0.32 eV (28.4%) in 55 shifts of atoms at interfaces or defects (with the right sign in 50 of the 51 of 0.3 eV or more), 0.33 eV (12.1%) in 16 shifts between layers (with the right sign in 16 of the 16 of 0.3 eV or more) and 0.42 eV (42% of a typical shift of 1 eV) in 38 lines counted from another element's or from a metal's Fermi level. Our marks are 25% with nine right signs in ten for each of the first two groups, and 0.5 eV for the third. By those, the first misses. Without GeO₂'s values, whose miss led us to change Ge's PAW file, the first group was 0.29 eV (26.6%) off, and the first misses. 49 more measured values have no calculated one. A measured peak's assignment to a bonding is itself often inferred, and some were measured on another shell, as Ga's and Ge's 3d. Of the shifts in the first two groups, O's 12 were 0.50 eV (32.1%) off; Ga's 6 were 0.39 eV (55%) off, too small; In's 2 were 0.20 eV (41%) off, too small. As a test of the frozen core, HSE06's shifts between gas molecules were set against all-electron ΔSCF in PySCF: O 1s was, on average over 15 shifts, 0.02 eV (1%) off; Ga 2p was, on average over 2 shifts, 0.08 eV (5%) too large; In 3d was, in one shift, within 0.01 eV (1%). In r²SCAN, a cell of twice the area moved six shifts in three clean stacks by up to 0.04 eV (4% of a shift of 1 eV), and a 4 × 4 mesh of k-points by up to 0.01. A shift between two layers includes this model's interface dipole. Its error can only be judged from the band offsets, which have the functional's own error too. Over this study's defects the size checks average 0.02, 0.03 and 0.07 eV at charges 0, ±1 and ±2 (about 9, 3 and 6% of the initial-state changes), though far-reaching forms have none. At ±3 and ±4, where few have one, the correction for the defect's images averages 0.4 eV (25%). No higher charge has one, so those are the least sure. ", "notes": ["With the defect in charge +4, the passivant has left the vacancy's neighbours, and bonds only to O264 and O83; 15 bonds beyond the defect's own atoms have formed or broken, so the changes include a rearrangement of the stack.", "With the defect in charge +2, 20 bonds beyond the defect's own atoms have formed or broken, so the changes include a rearrangement of the stack."], "conventions": "A shift is positive where the binding energy is higher, and counts from a layer's mean line in the clean stack: O 1s, Ga 2p and In 3d from that of the amorphous InGa₃Zn₂O₈ and O 1s from that of the amorphous Al₂O₃. A mean line is that of the layer's regular inner atoms, with their mean initial state and the mean screening of up to three of them. A shift's initial-state part is that of the core's Kohn–Sham level in the ground state, and its final-state part is the rest, which comes from how the hole is screened. Where both layers have an element, each atom's shift counts from the layer in which it lies. No shift between the two layers is given, since this model's interface dipole is probably far from a real stack's. Each binding energy is calculated as a difference from the same line in a gas, and put on an absolute scale by the measured O 1s at 539.9 eV in H₂O (as given in Huang, J. Chem. Theory Comput., 20, 7990, 2024). A shift uses no measured value. The valence edge of amorphous InGa₃Zn₂O₈ is its bulk's, at the layer's middle in the clean stack, in each functional's own bands, and a crystal's includes spin–orbit coupling. Its distance from this cell's last filled level is our DFT code's, with r²SCAN's for PBEsol. A measurement from the Fermi level is higher by that level's height over the edge. An IAO charge is an atom's charge in our DFT code's intrinsic atomic orbitals, in HSE06, without the hole. Atoms keep their numbers in the clean stack. A depth counts from the plane that divides two layers, which an interface's own atoms can lie on either side of. Interface 1 is amorphous InGa₃Zn₂O₈ under amorphous Al₂O₃. Interface 2 is amorphous InGa₃Zn₂O₈ over amorphous Al₂O₃. Added atoms follow the last. A change is an atom's binding energy with the defect, less its own in the clean stack. Places in Å count from the defect's centre, with z across the layers. In the model of the images the defect is three Gaussian charges of either sign, at that centre and 4 Å above and below it, which add up to its own and are fitted to the far atoms' levels.", "mean_lines_of_the_clean_stack": [{"line": "In 3d", "layer": "amorphous InGa₃Zn₂O₈", "inner_atoms": 6, "of_which_a_hole_counts_in_the_mean": 3, "shift_eV": "the zero", "In 3d binding energy from the valence edge of amorphous InGa₃Zn₂O₈, less that of gaseous InCl₃ from the vacuum, eV": {"HSE06": -11.11, "r²SCAN": -10.33, "PBEsol": -10.08}, "standard_deviation_of_their_initial_state_shifts_in_PBEsol_eV": 0.2, "slope_of_the_layer's_initial_state_shifts_along_z_in_PBEsol_eV_per_nm": 0.11, "part of the line that is screening by the other layers, in the continuum model, eV": 0.02}, {"line": "Ga 2p", "layer": "amorphous InGa₃Zn₂O₈", "inner_atoms": 18, "of_which_a_hole_counts_in_the_mean": 3, "shift_eV": "the zero", "Ga 2p binding energy from the valence edge of amorphous InGa₃Zn₂O₈, less that of gaseous GaCl₃ from the vacuum, eV": {"HSE06": -11.05, "r²SCAN": -10.27, "PBEsol": -10.0}, "standard_deviation_of_their_initial_state_shifts_in_PBEsol_eV": 0.25, "slope_of_the_layer's_initial_state_shifts_along_z_in_PBEsol_eV_per_nm": 0.11, "part of the line that is screening by the other layers, in the continuum model, eV": 0.03}, {"line": "O 1s", "layer": "amorphous InGa₃Zn₂O₈", "inner_atoms": 45, "of_which_a_hole_counts_in_the_mean": 3, "shift_eV": "the zero", "O 1s binding energy from the valence edge of amorphous InGa₃Zn₂O₈, eV": {"HSE06": 528.02, "r²SCAN": 528.86, "PBEsol": 529.22}, "standard_deviation_of_their_initial_state_shifts_in_PBEsol_eV": 0.39, "slope_of_the_layer's_initial_state_shifts_along_z_in_PBEsol_eV_per_nm": 0.11, "part of the line that is screening by the other layers, in the continuum model, eV": 0.03}, {"line": "O 1s", "layer": "amorphous Al₂O₃", "inner_atoms": 39, "of_which_a_hole_counts_in_the_mean": 3, "shift_eV": "the zero", "standard_deviation_of_their_initial_state_shifts_in_PBEsol_eV": 0.45, "slope_of_the_layer's_initial_state_shifts_along_z_in_PBEsol_eV_per_nm": -0.11, "part of the line that is screening by the other layers, in the continuum model, eV": -0.04}], "the_same_atoms_in_the_clean_stack": [{"atom": "O264", "place": "0.1 Å into the amorphous InGa₃Zn₂O₈ from interface 1", "bonds_angstrom": {"Al178": 1.735, "Ga14": 1.817}, "bond_angles_degrees": [126], "iao_charge": -0.89, "O 1s shift, eV": {"HSE06": -0.56, "r²SCAN": -0.52, "PBEsol": -0.57}, "parts_of_PBEsol's_shift_eV": {"initial_state": -1.07, "final_state": 0.5}}, {"atom": "O83", "place": "0.4 Å into the amorphous InGa₃Zn₂O₈ from interface 1", "bonds_angstrom": {"Al168": 1.736, "Ga8": 1.872, "Zn44": 1.968}, "bond_angles_degrees": [101, 117, 130], "iao_charge": -0.96, "O 1s shift, eV": {"HSE06": -0.22, "r²SCAN": -0.19, "PBEsol": -0.19}, "parts_of_PBEsol's_shift_eV": {"initial_state": -0.71, "final_state": 0.52}}, {"atom": "Ga25", "place": "0.7 Å into the amorphous Al₂O₃ from interface 1", "bonds_angstrom": {"O225": 1.943, "O117": 1.956, "O229": 1.965, "O122": 1.994, "O106": 2.063}, "iao_charge": 1.15, "Ga 2p shift, eV": {"HSE06": 0.4, "r²SCAN": 0.39, "PBEsol": 0.38}, "parts_of_PBEsol's_shift_eV": {"initial_state": 0.2, "final_state": 0.18}}, {"atom": "In31", "place": "2.2 Å into the amorphous InGa₃Zn₂O₈ from interface 1", "bonds_angstrom": {"O130": 2.088, "O112": 2.136, "O70": 2.153, "O117": 2.227, "O106": 2.286, "O206": 2.287}, "iao_charge": 1.26, "In 3d shift, eV": {"HSE06": -0.06, "r²SCAN": -0.03, "PBEsol": -0.03}, "parts_of_PBEsol's_shift_eV": {"initial_state": -0.08, "final_state": 0.05}}], "with_the_defect": [{"charge": "+4", "net_spin_moment_mu_B": 0, "Fermi levels at which our DFT code's HSE06 has it lowest of the charges that stayed at the defect, in eV over the valence edge of amorphous InGa₃Zn₂O₈ where that layer comes nearest, in a gap of 2.86 eV": [0.0, 2.39], "place": "0.7 Å into the amorphous InGa₃Zn₂O₈ from interface 1", "new_bonds_angstrom": {"Ga3–O103": 2.17, "Ga8–O130": 1.87, "Ga34–O135": 2.24, "Ga39–O72": 2.22, "Zn44–O129": 2.18, "Zn60–O95": 2.02, "Zn60–O126": 2.03, "Zn60–O263": 2.09, "O83–H272": 0.99, "Al150–O236": 2.14, "O264–H271": 0.99}, "broken_bonds_angstrom": {"In40–O130": 3.53, "Zn44–O83": 3.58, "Zn53–O253": 2.82, "Zn60–O129": 3.06, "Zn60–O140": 2.73, "O106–Al179": 2.73, "Al146–O213": 2.74}, "atoms_with_a_hole": [{"atom": "O264", "which": "bonded to the added H", "place": "at interface 1", "bonds_angstrom": {"H271": 0.988, "Al178": 1.83, "Ga14": 1.961}, "bond_angles_degrees": [114, 115, 130], "iao_charge": -0.76, "O 1s shift, eV": {"HSE06": 2.84, "r²SCAN": 2.81, "PBEsol": 2.58}, "parts_of_PBEsol's_shift_eV": {"initial_state": 1.5, "final_state": 1.08}, "change_eV": {"HSE06": 3.4, "r²SCAN": 3.33, "PBEsol": 3.15}, "parts_of_PBEsol's_change_eV": {"initial_state": 2.57, "final_state": 0.58}}, {"atom": "O83", "which": "bonded to the added H", "place": "0.2 Å into the amorphous InGa₃Zn₂O₈ from interface 1", "bonds_angstrom": {"H272": 0.985, "Al168": 1.845, "Ga8": 1.882}, "bond_angles_degrees": [103, 114, 132], "iao_charge": -0.73, "O 1s shift, eV": {"HSE06": 2.68, "r²SCAN": 2.65, "PBEsol": 2.45}, "parts_of_PBEsol's_shift_eV": {"initial_state": 1.36, "final_state": 1.09}, "change_eV": {"HSE06": 2.9, "r²SCAN": 2.84, "PBEsol": 2.64}, "parts_of_PBEsol's_change_eV": {"initial_state": 2.07, "final_state": 0.57}}, {"atom": "Ga25", "which": "1.8 Å from the defect's centre", "place": "0.8 Å into the amorphous Al₂O₃ from interface 1", "bonds_angstrom": {"O229": 1.854, "O106": 1.862, "O122": 1.881, "O225": 2.001}, "iao_charge": 1.16, "Ga 2p shift, eV": {"HSE06": 1.75, "r²SCAN": 1.72, "PBEsol": 1.63}, "parts_of_PBEsol's_shift_eV": {"initial_state": 1.54, "final_state": 0.09}, "change_eV": {"HSE06": 1.35, "r²SCAN": 1.33, "PBEsol": 1.25}, "parts_of_PBEsol's_change_eV": {"initial_state": 1.33, "final_state": -0.08}}, {"atom": "In31", "which": "3.1 Å from the defect's centre", "place": "2.4 Å into the amorphous InGa₃Zn₂O₈ from interface 1", "bonds_angstrom": {"O130": 2.033, "O70": 2.085, "O112": 2.095, "O206": 2.201, "O106": 2.31}, "iao_charge": 1.28, "In 3d shift, eV": {"HSE06": 1.06, "r²SCAN": 1.03, "PBEsol": 0.97}, "parts_of_PBEsol's_shift_eV": {"initial_state": 1.0, "final_state": -0.03}, "change_eV": {"HSE06": 1.12, "r²SCAN": 1.05, "PBEsol": 0.99}, "parts_of_PBEsol's_change_eV": {"initial_state": 1.08, "final_state": -0.09}}], "near_atoms_angstrom": {"O225": [0.5, -0.96, 0.94], "Ga25": [-0.02, 0.89, 1.51], "O106": [-1.07, 1.62, 0.16], "H272": [1.98, -0.4, 0.59], "Ga7": [0.55, -2.11, -0.57], "O83": [2.9, -0.07, 0.52], "O130": [1.49, 2.47, -0.75], "O264": [-2.77, -1.13, 0.65], "H271": [-3.03, -0.62, -0.15], "In31": [-0.26, 2.59, -1.77], "Al146": [0.67, -2.08, 2.44], "Ga11": [-2.92, 1.78, 0.18], "Ga8": [3.07, 1.52, -0.48], "Al178": [-2.89, -0.19, 2.22], "O193": [-3.5, 0.64, -1.15], "O119": [2.26, -2.98, -0.35], "Zn43": [-2.63, 0.03, -2.85], "O133": [2.24, -1.39, 2.88], "Ga14": [-2.57, -3.06, 0.36], "Al168": [3.67, -0.62, 2.1], "Zn44": [-5.26, 0.21, -1.65]}, "PBEsol's initial-state changes of the near atoms' lines, with no hole, eV": {"O225 1s": 1.91, "Ga25 2p": 1.33, "O106 1s": 0.94, "Ga7 2p": 1.06, "O83 1s": 2.07, "O130 1s": 1.49, "O264 1s": 2.57, "In31 3d": 1.08, "Al146 2p": 1.08, "Ga11 2p": 1.09, "Ga8 2p": 1.31, "Al178 2p": 1.62, "O193 1s": 1.06, "O119 1s": 1.04, "Zn43 2p": 0.81, "O133 1s": 1.08, "Ga14 2p": 1.18, "Al168 2p": 1.1, "Zn44 2p": 0.66}}, {"charge": "+2", "net_spin_moment_mu_B": 0, "Fermi levels at which our DFT code's HSE06 has it lowest of the charges that stayed at the defect, in eV over the valence edge of amorphous InGa₃Zn₂O₈ where that layer comes nearest, in a gap of 2.86 eV": [2.39, 2.86], "place": "0.9 Å into the amorphous InGa₃Zn₂O₈ from interface 1", "new_bonds_angstrom": {"Ga3–O103": 2.03, "Ga8–H272": 1.57, "Ga11–O264": 1.97, "Ga14–O62": 1.88, "Ga39–O72": 2.24, "Zn47–O138": 2.2, "Zn59–O266": 2.15, "O97–Al187": 1.96, "Al150–O236": 1.89, "Al178–O199": 1.95, "Al192–O230": 1.86, "O264–H271": 0.97}, "broken_bonds_angstrom": {"Ga14–O264": 3.46, "Zn47–O240": 2.79, "Zn59–O84": 3.45, "O62–Al192": 3.13, "O106–Al179": 2.77, "Al146–O213": 2.72, "Al150–O199": 2.86, "Al180–O230": 2.71, "Al180–O260": 2.37, "Al187–O249": 2.49}, "atoms_with_a_hole": [{"atom": "O264", "which": "bonded to the added H", "place": "0.4 Å into the amorphous Al₂O₃ from interface 1", "bonds_angstrom": {"H271": 0.965, "Al178": 1.879, "Ga11": 1.973}, "bond_angles_degrees": [93, 118, 126], "iao_charge": -0.79, "O 1s shift, eV": {"HSE06": 0.82, "r²SCAN": 0.76, "PBEsol": 0.65}, "parts_of_PBEsol's_shift_eV": {"initial_state": 0.58, "final_state": 0.07}, "change_eV": {"HSE06": 1.51, "r²SCAN": 1.49, "PBEsol": 1.4}, "parts_of_PBEsol's_change_eV": {"initial_state": 0.72, "final_state": 0.68}}, {"atom": "O83", "which": "3.9 Å from the defect's centre", "place": "0.2 Å into the amorphous InGa₃Zn₂O₈ from interface 1", "bonds_angstrom": {"Al168": 1.755, "Ga8": 1.852, "Zn44": 1.974}, "bond_angles_degrees": [96, 127, 128], "iao_charge": -0.96, "O 1s shift, eV": {"HSE06": -0.13, "r²SCAN": -0.1, "PBEsol": -0.1}, "parts_of_PBEsol's_shift_eV": {"initial_state": -0.61, "final_state": 0.51}, "change_eV": {"HSE06": 0.08, "r²SCAN": 0.09, "PBEsol": 0.09}, "parts_of_PBEsol's_change_eV": {"initial_state": 0.1, "final_state": -0.01}}, {"atom": "Ga25", "which": "2.0 Å from the defect's centre", "place": "0.9 Å into the amorphous Al₂O₃ from interface 1", "bonds_angstrom": {"O122": 1.859, "O106": 1.866, "O229": 1.893, "O225": 1.928}, "iao_charge": 1.15, "Ga 2p shift, eV": {"HSE06": 0.7, "r²SCAN": 0.72, "PBEsol": 0.7}, "parts_of_PBEsol's_shift_eV": {"initial_state": 0.58, "final_state": 0.12}, "change_eV": {"HSE06": 0.3, "r²SCAN": 0.33, "PBEsol": 0.32}, "parts_of_PBEsol's_change_eV": {"initial_state": 0.38, "final_state": -0.06}}, {"atom": "In31", "which": "2.8 Å from the defect's centre", "place": "2.4 Å into the amorphous InGa₃Zn₂O₈ from interface 1", "bonds_angstrom": {"O130": 2.041, "O70": 2.097, "O112": 2.1, "O106": 2.208, "O206": 2.299}, "iao_charge": 1.25, "In 3d shift, eV": {"HSE06": 0.39, "r²SCAN": 0.4, "PBEsol": 0.39}, "parts_of_PBEsol's_shift_eV": {"initial_state": 0.38, "final_state": 0.01}, "change_eV": {"HSE06": 0.45, "r²SCAN": 0.42, "PBEsol": 0.41}, "parts_of_PBEsol's_change_eV": {"initial_state": 0.46, "final_state": -0.05}}], "near_atoms_angstrom": {"O225": [0.39, -1.03, 1.31], "H272": [1.52, 0.32, -0.81], "O106": [-1.11, 1.39, 0.43], "Ga25": [-0.12, 0.74, 1.88], "Ga7": [0.23, -2.07, -0.23], "O102": [0.24, -1.79, -2.06], "H271": [-2.36, -1.14, 0.98], "In31": [-0.45, 2.36, -1.44], "Ga8": [2.79, 0.93, -0.14], "O84": [-1.44, -2.76, 0.0], "O264": [-3.01, -0.53, 1.36], "Ga11": [-3.05, 1.32, 0.68], "O122": [-1.28, 0.14, 3.2], "O130": [1.37, 3.15, -0.96], "O204": [2.68, 2.26, 1.06], "O83": [3.8, -0.37, 0.7], "O218": [1.78, 0.55, -3.48], "Zn53": [3.45, -0.2, -2.67], "Al178": [-3.1, 0.03, 3.15], "O253": [4.12, 1.36, -1.42], "Ga14": [-2.62, -3.91, 0.72]}, "PBEsol's initial-state changes of the near atoms' lines, with no hole, eV": {"O225 1s": 0.88, "O106 1s": 0.04, "Ga25 2p": 0.38, "Ga7 2p": 0.6, "O102 1s": 0.23, "In31 3d": 0.46, "Ga8 2p": 0.44, "O84 1s": 0.01, "O264 1s": 0.72, "Ga11 2p": -0.17, "O122 1s": 0.25, "O130 1s": 0.22, "O204 1s": 0.36, "O83 1s": 0.1, "O218 1s": 0.26, "Zn53 2p": 0.18, "Al178 2p": 0.25, "O253 1s": 0.08, "Ga14 2p": 0.41}}], "agreement_of_the_functionals_on_the_changes": {"margin": 0.1, "all methods": {"on_each_atom's_sign": {"agree": 7, "disagree": 0, "too_close_to_tell": 1}, "on_each_pair's_order": {"agree": 27, "disagree": 0, "too_close_to_tell": 1}}, "r²SCAN against HSE06": {"on_each_atom's_sign": {"agree": 7, "disagree": 0, "too_close_to_tell": 1}, "on_each_pair's_order": {"agree": 27, "disagree": 0, "too_close_to_tell": 1}, "mean_difference": -0.0287, "mean_absolute_difference_as_percent_of_the_mean_size": 2.8, "mean_absolute_difference_in_changes_between_atoms_as_percent_of_their_mean_size": 3.1}, "PBEsol against HSE06": {"on_each_atom's_sign": {"agree": 7, "disagree": 0, "too_close_to_tell": 1}, "on_each_pair's_order": {"agree": 27, "disagree": 0, "too_close_to_tell": 1}, "mean_difference": -0.108, "mean_absolute_difference_as_percent_of_the_mean_size": 8.3, "mean_absolute_difference_in_changes_between_atoms_as_percent_of_their_mean_size": 8.9}}, "median minutes for one hole on 32 CPUs, with each functional starting from the last one's orbitals": {"PBEsol": 8.8, "r²SCAN": 5.7, "HSE06": 66.3}, "run_times": ["single points of the ground state in VASP, in PBEsol, then r²SCAN, then HSE06, 3 runs (270 to 271 atoms): 5,285 to 6,343 s each on 32 vCPUs (AMD EPYC, Intel Xeon).", "single points with a core hole in VASP, in PBEsol, then r²SCAN, then HSE06, 24 runs (270 to 271 atoms): 3,450 to 8,936 s each on 32 vCPUs (AMD EPYC, Intel Xeon)."]}